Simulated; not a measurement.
{"formula": "VO2", "space_group": "P1", "property": "Bader charges", "method": {"name": "r²SCAN+U (U = 1 eV on V), with Bader's analysis of the density", "program": "our DFT code", "known_error": "In our tests on over 100 crystals, our DFT code's and VASP's mean charges of an element differed by 0.01 e in the median, and by about 0.3 e at most, in perchlorates, where our DFT code's match a calculation with all the electrons."}, "notes": ["Sites are numbered by element in the order of the structure's list, and are given only where an element's atoms differ by 0.05 e or more.", "A Bader charge is not an oxidation state: in a salt it's usually smaller, and in an alloy it also counts how the atoms share the space.", "Our own script averages the atoms' charges, and gives any maximum of the density on a bond between two like atoms of a non-metal or metalloid to those atoms.", "The remaining notes are on the crystal's structure and ground state.", "r²SCAN+U can choose the wrong magnetic order, or give one to a crystal that really has none.", "A U can give moments to a compound with one d electron that really has none, as it does the metal SrVO₃, and VO₂, whose ions really pair.", "With a U, an order of the d orbitals can distort a crystal far more than it really does."], "caution": "The crystal's structure or ground state is in some doubt; see the notes after the results.", "structure": {"cell": {"a": 4.527, "b": 7.328, "c": 7.349, "alpha": 60.96, "beta": 89.51, "gamma": 89.96}, "sites": [["V", "1a", 0, 0, 0], ["V", "1a", 0.0004, 0.6836, 0.8184], ["V", "1a", 0.4875, 0.601, 0.2102], ["V", "1a", 0.4916, 0.391, 0.688], ["V", "1a", 0.5051, 0.8527, 0.4249], ["V", "1a", 0.5069, 0.2873, 0.1165], ["V", "1a", 0.9883, 0.1641, 0.5202], ["O", "1a", 0.2331, 0.8999, 0.5714], ["O", "1a", 0.2362, 0.1947, 0.732], ["O", "1a", 0.2385, 0.7512, 0.0238], ["O", "1a", 0.2531, 0.0412, 0.1554], ["O", "1a", 0.2626, 0.4765, 0.8712], ["O", "1a", 0.2699, 0.3287, 0.296], ["O", "1a", 0.3213, 0.6066, 0.444], ["O", "1a", 0.7294, 0.2265, 0.9277], ["O", "1a", 0.7292, 0.813, 0.2033], ["O", "1a", 0.7349, 0.6551, 0.6425], ["O", "1a", 0.7393, 0.0944, 0.3472], ["O", "1a", 0.749, 0.5218, 0.0557], ["O", "1a", 0.7506, 0.363, 0.4919], ["O", "1a", 0.8374, 0.9432, 0.7805]], "relaxed_in": "r²SCAN+U (U = 1 eV on V)", "starting_structure": "a calculated one from the Open Quantum Materials Database"}, "values": {"mean_charges_e": {"V": 2.21, "O": -1.11}, "charges_of_unlike_sites_e": {"V1": 2.24, "V2": 2.24, "V3": 2.2, "V4": 2.21, "V5": 2.2, "V6": 2.16, "V7": 2.24, "O1": -1.11, "O2": -1.08, "O3": -1.05, "O4": -1.08, "O5": -1.12, "O6": -1.12, "O7": -1.1, "O8": -1.14, "O9": -1.12, "O10": -1.11, "O11": -1.14, "O12": -1.13, "O13": -1.06, "O14": -1.12}, "mean_basin_volumes_Å3": {"V": 6.9, "O": 11.8}}, "ground_state": {"method": "r²SCAN+U", "program": "our DFT code", "energy_above_hull_meV_per_atom": 33, "magnetic_order": "ferromagnetic"}, "notes_on_the_results": {"notes": ["The remaining notes are on the crystal's structure and ground state.", "The crystal's relaxation began in space group P3 with 21 atoms in the primitive cell, and didn't keep that symmetry.", "The crystal lies 33 meV per atom above another structure of this formula, one from our own calculations in space group P2_1/c.", "Another structure of this formula, a measured one (COD 3000344) in space group P2_1/c, lies 24 meV per atom below the crystal."]}, "run_times": {"this_property": ["Our DFT code, r²SCAN+U single point with Bader charges (21 atoms, 200 k-points, spin-polarised): 98 s on 16 vCPUs (AMD EPYC)."]}}